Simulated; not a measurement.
{"series": "The hops that limit the travel of guests between the sites in zinc-blende BAs, at the charge -1", "what_changes": "the guest", "about": "These values are gathered from the members' own records, and the series may have further members that aren't given here. A pair of members is compared in the methods that have both. The methods disagree on it if two put it in opposite orders, each by more than any stated margin, and it's otherwise too close to tell if one is within that margin. Signs are counted likewise. A percentage is null where the mean size is within the margin. Agreement between methods doesn't show that they're right.", "quantities": [{"quantity": "the migration volume, in Å³", "methods_and_checks": ["Plane-wave PAW DFT, from supercells' stresses, with each method on its own lattice. This kind missed its check against measurements. The main methods missed five measured migration volumes, all small, by 93% of their mean size on average. Only one was in a host with a gap, germanium, where r²SCAN has the right sign but over twice the size. No saddle's anisotropy was checked. A migration volume can depend on the supercell's size, mostly in oxides and Ge. In r²SCAN a larger supercell changed 13 of 77 migration volumes by over 10% and 0.5 Å³, with a median of 19% among those. Ten of them were among the 32 in oxides, and two among the five in Ge."], "members": [{"member": "an interstitial Au", "note": "In its lowest form the added Au has taken a site of B, and the lattice nearby has made room for the B that it ousted.", "r²SCAN": -4.1, "HSE06": -3.9, "PBEsol": -3.7}, {"member": "an interstitial Br", "note": "The atom that moves most is As.", "r²SCAN": -0.3, "HSE06": -0.4, "PBEsol": 0.0}, {"member": "an interstitial Cl", "note": "The atom that moves most is As."}, {"member": "an interstitial F", "r²SCAN": 3.5, "HSE06": 3.4, "PBEsol": 2.7}, {"member": "an interstitial H", "r²SCAN": 0.5, "HSE06": 0.5, "PBEsol": 0.7}, {"member": "an interstitial N", "r²SCAN": 1.0, "HSE06": 1.0}, {"member": "an interstitial P", "r²SCAN": 1.5, "HSE06": 1.6}]}]}